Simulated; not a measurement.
{"formula": "Sc7P3", "space_group": "P6_3mc", "property": "a calculation that gave no result", "of": {"calculation": "magnetocrystalline anisotropy", "settings": {"functional": "r2SCAN", "self-consistent": false}}, "method": {"name": "magnetocrystalline anisotropy, for the crystal as relaxed in r²SCAN", "program": "dft"}, "caution": "The crystal's structure or ground state is in some doubt; see the notes after the results.", "structure": {"cell": {"a": 8.97, "c": 5.675}, "sites": [["Sc", "2b", "1/3", "2/3", 0], ["Sc", "6c", 0.1237, 0.8763, 0.1715], ["Sc", "6c", 0.4651, 0.5349, 0.4356], ["P", "6c", 0.1915, 0.8085, 0.728]], "relaxed_in": "r²SCAN", "starting_structure": "a calculated one from the Materials Project"}, "ground_state": {"method": "r²SCAN", "program": "dft", "energy_above_hull_meV_per_atom": 9, "magnetic_order": "ferromagnetic"}, "notes_on_the_results": {"notes": ["The anisotropy is not settled, since the spins' response to spin–orbit coupling could not be solved.", "The remaining notes are on the crystal's structure and ground state.", "DFT often gives a metal weak moments that the real one lacks, so this one's may not be real."]}, "run_times": {"this_calculation": ["r²SCAN single point with force-theorem magnetic anisotropy, stopped by an error (20 atoms, 175 k-points, spin-polarised): 1.8 min on 16 vCPUs (AMD EPYC)."]}}